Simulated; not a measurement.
{"formula": "Ga3AlP4", "space_group": "P-43m", "property": "a dopant's or impurity's charge states, levels and formation energy", "of": {"defect": "interstitial Zn"}, "series": ["Guests between the atoms in Ga3AlP4 (P-43m)", "Zn between the atoms in different crystals"], "results": {"r²SCAN": {"method": {"name": "r²SCAN supercell at one k-point, searched from several starting structures in PBEsol, corrected for its size, and set against HSE06's band edges, with the energies of the states that are stable or nearly so from a larger supercell of 96 atoms", "program": "VASP 6.6.1 for the supercells and the alignment of the band edges, and our DFT code for the host's permittivities, gap in HSE06 and competing phases, with our own scripts for the search, the relaxations and the size correction", "known_error": "As it's run here, against 10 measured levels of interstitials (all in Si or Ge), this method was 0.08 eV off on average, or 7% of the gap (18% at worst), where guessing mid-gap is 27% off. Any that it didn't find in the gap (2) count as at its edge. That passed our mark. The tests of the method as it's run here weren't blind: the calculation, and our rules for which values count, were refined after results on those cases had been seen, though nothing was fitted to them. Formation energies were checked only for 8 interstitial 3d metals in Si, and were 0.43 eV (16%) from measured ones on average, and mostly too low.", "formation_energies": "They are VASP's, all lowered by 0.04 eV, which is our DFT code's difference from it on single points at a charge of +2, each with its own elements. That is because VASP's PAW files here are lighter."}, "values": {"host_band_gap_in_HSE06_eV": 2.29, "stable_charges": [2, 0], "further_charges_may_be_stable": true, "transition_levels": [{"charges": "+2/0", "above_valence_band_eV": 1.27, "below_conduction_band_eV": 1.02}], "formation_energy_with_fermi_level_at_valence_band_top_eV": {"+2": 0.33, "+1": 1.63, "0": 2.87}, "formation_energy_with_fermi_level_in_mid_gap_eV": 2.62, "growth_for_these_energies": {"favours_the_defect": "most", "chemical_potentials_from_elements_at_0_K_eV": {"Zn": 0.0}, "in_equilibrium_with": ["elemental Zn"]}, "capture_of_a_carrier": {"charge_before": 0, "captures": "hole", "zero_phonon_line_eV": 1.24, "relaxation_energy_eV": 0.66, "mean_phonon_energy_meV": null, "huang_rhys_factor": null, "classical_barrier_to_nonradiative_capture_eV": null, "emission_peak_if_radiative_eV": 0.58, "emission_width_at_300_K_eV": null}}, "bader_charges": {"method": "Bader's partition of r²SCAN's density in our DFT code, on VASP's structures and spins, in units of e. They are usually much smaller than formal charges.", "by_the_cell's_charge": {"+2": {"guest": 0.72, "nearest_neighbours": [{"element": "Ga", "count": 4, "mean_charge": 0.92, "in_the_perfect_crystal": 0.92}, {"element": "Al", "count": 2, "mean_charge": 2.21, "in_the_perfect_crystal": 2.21}, {"element": "P", "count": 4, "mean_charge": -1.26, "in_the_perfect_crystal": -1.24}]}, "0": {"guest": 0.61, "nearest_neighbours": [{"element": "Ga", "count": 1, "mean_charge": 0.34, "in_the_perfect_crystal": 0.92}, {"element": "P", "count": 4, "mean_charge": -1.25, "in_the_perfect_crystal": -1.24}]}}}, "second_code": {"method": "Our DFT code repeated the stable states in r²SCAN as single points on VASP's structures and spins, with its own PAW files and its own energies of the elements. It then searched each for a lower electronic state, with the spin free and the atoms held. The structures, the band edges, any change in a larger supercell and any hydrogen-like estimate are taken from the first calculation, so those aren't checked.", "levels_above_valence_band": {"(+2/0)": {"VASP_eV": 1.27, "dft_eV": 1.29, "difference_as_percent_of_the_gap": 0.8}}, "formation_energy_from_the_elements_in_mid_gap": {"VASP_eV": 2.66, "dft_eV": 2.62, "difference_as_percent": -1.7}, "search_by_charge": {"+2": "It found no state more than 0.05 eV lower.", "0": "It found no state more than 0.05 eV lower."}}, "g0w0": {"method": "Our DFT code ran G₀W₀ from r²SCAN, without spin–orbit coupling, on the host's own cell, with a k-mesh of 3×3×3, and on the defect's closed shells, with the supercell's 48 sites and one k-point. A closed shell's quasiparticle gives the level with the atoms held, and our own code corrects that for the cell's size, taking its charge as a point. VASP's energy of the relaxation that follows is added where an electron leaves, and subtracted where one arrives. A level that takes several electrons at once is the mean of its steps. These levels weren't converged in the cell's size or checked against measurements, and a d or f level can depend strongly on the functional from which G₀W₀ starts.", "host's_gap_eV": 2.5, "levels": {"(+2/0)": {"r²SCAN's_level_as_percent_of_HSE06's_gap": 56, "G₀W₀'s_level_above_its_valence_band_eV": 1.39, "as_percent_of_its_gap": 56, "steps": [{"from_charge": 2, "to_charge": 1, "G₀W₀'s_level_with_the_atoms_held_eV": 1.46, "r²SCAN's_relaxation_energy_eV": 0.06, "change_in_a_larger_supercell_eV": 0.08}, {"from_charge": 0, "to_charge": 1, "G₀W₀'s_level_with_the_atoms_held_eV": 0.74, "r²SCAN's_relaxation_energy_eV": 0.66, "change_in_a_larger_supercell_eV": -0.1, "doubt": "The guest has a host atom's site at a charge of 0 but not at +1, so this relaxation energy includes that rearrangement."}]}}}}, "HSE06": {"method": {"name": "HSE06 supercell at one k-point, with the atoms relaxed from where r²SCAN left them after a search in PBEsol, and corrected for its size, with r²SCAN's changes of energy in a larger supercell of 96 atoms", "program": "Our DFT code, after the semilocal runs in VASP 6.6.1, with our own scripts for the search, the relaxations and the size correction", "known_error": "As it's run here, against 9 measured levels of interstitials (all in Si or Ge), this method was 0.13 eV off on average, or 12% of the gap (28% at worst), where guessing mid-gap is 26% off. Any that it didn't find in the gap (2) count as at its edge. That missed our pass mark, since it lacked over a fifth of the levels. It gave no value for 1 more. The tests of the method as it's run here weren't blind: the calculation, and our rules for which values count, were refined after results on those cases had been seen, though nothing was fitted to them."}, "values": {"host_band_gap_eV": 2.29, "stable_charges": [2, 0], "further_charges_may_be_stable": true, "transition_levels": [{"charges": "+2/0", "above_valence_band_eV": 1.33, "below_conduction_band_eV": 0.96}]}}, "DD-RSH-CAM": {"method": {"name": "DD-RSH-CAM supercell at one k-point, with the atoms relaxed from where r²SCAN left them after a search in PBEsol, and corrected for its size, with r²SCAN's changes of energy in a larger supercell of 96 atoms", "program": "Our DFT code, after the semilocal runs in VASP 6.6.1, with our own scripts for the search, the relaxations and the size correction", "known_error": "As it's run here, against 9 measured levels of interstitials (all in Si or Ge), this method was 0.23 eV off on average, or 20% of the gap (54% at worst), and mostly too high, where guessing mid-gap is 26% off. Any that it didn't find in the gap (2) count as at its edge. That missed our pass mark, since it lacked over a fifth of the levels. It gave no value for 1 more. The tests of the method as it's run here weren't blind: the calculation, and our rules for which values count, were refined after results on those cases had been seen, though nothing was fitted to them."}, "values": {"host_band_gap_eV": 2.37, "stable_charges": [2, 0], "further_charges_may_be_stable": true, "transition_levels": [{"charges": "+2/0", "above_valence_band_eV": 1.45, "below_conduction_band_eV": 0.92}]}}}, "agreement": "The functionals r²SCAN, HSE06 and DD-RSH-CAM agree that this defect can turn positive (a donor level), and that it is stable at a charge of +2 and 0. A level counts here however deep it is, and needn't dope the crystal. Further charges may be stable in each. The one level that can be compared is (+2/0): r²SCAN, HSE06 and DD-RSH-CAM put it 55%, 58% and 61% of the way up their gaps, and differ by 6% of the gap. These results aren't independent: the hybrids start from r²SCAN's structures and spins, or from each other's, and try no other charge, and r²SCAN takes HSE06's band edges.", "formation_energy_from_the_elements_in_mid_gap": {"about": "The guest comes from its element at 0 K, and any atom that it replaces returns to its own, so no compound limits their chemical potentials. The Fermi level is in the middle of HSE06's gap, and each method has its own lowest charge there. The elements have r²SCAN's structures and magnetic orders in each method, but for weak moments and moves worth under 0.05 eV, and any change that r²SCAN found in a larger supercell is added in each. Unless it's noted otherwise, the r²SCAN and rev-vdW-DF2 values are VASP's, shifted by our DFT code's difference from it on single points in r²SCAN. The HSE06 value comes from the same code and supercells as its levels, with no dispersion forces. The rev-vdW-DF2 value comes from single points in VASP on r²SCAN's structures and spins, at each charge within 0.5 eV of the lowest in r²SCAN. HSE06's and rev-vdW-DF2's formation energies haven't been checked against measurements. The charge in mid-gap is +2 in r²SCAN, +2 in HSE06, 0 in rev-vdW-DF2.", "r²SCAN": {"program": "VASP, shifted towards our DFT code", "charge": 2, "energy_eV": 2.62}, "HSE06": {"program": "our DFT code", "charge": 2, "energy_eV": 2.57, "by_charge_with_fermi_level_at_valence_band_top_eV": {"+2": 0.29, "0": 2.94}}, "rev-vdW-DF2": {"program": "VASP, shifted towards our DFT code", "charge": 0, "energy_eV": 2.58}, "agreement": {"on_the_sign": "they agree", "spread_eV": 0.05, "spread_as_percent_of_the_mean_size": 2}}, "explaining_quantities": {"about": "These are for the first supercell, and the charges that came out stable, except those whose energy is only an estimate. Each functional relaxes from the last one's structure, and stops once it's predicted to gain under 8 meV more (16 in r²SCAN, after its first step), so distances may be a few hundredths of an Å off its own minimum, or still the last one's. One k-point can split bonds that should be equal, by as much as 6% for a soft centre in a narrow gap, and so a splitting of that size doesn't show a real distortion. A guest's move off its site may be false too. Orbitals are Kohn–Sham ones at the supercell's one k-point, which misses the band edges, and count from that functional's own valence-band top with no correction for the cell's charge, so they aren't transition levels. The nearest atoms needn't all be bonded.", "host_band_edges_on_r²SCAN's_structure_with_the_mean_potentials_aligned": {"r²SCAN": {"valence_band_top_eV": 0.0, "conduction_band_bottom_eV": 1.89}, "HSE06": {"valence_band_top_eV": -0.26, "conduction_band_bottom_eV": 2.03}}, "host_static_permittivity_in_r²SCAN_principal_values": [10.9, 10.9, 10.9], "r²SCAN": {"moments_and_shares": "within VASP's atomic spheres", "by_charge": {"+2": {"no_atom_moved_in_this_functional": true, "nearest_atoms_Å": {"P": [2.39, 2.39, 2.41, 2.41], "Ga": [2.81, 2.82, 2.83, 2.85], "Al": [2.83, 2.83]}, "largest_move_of_a_host_atom_Å": 0.12, "the_cell's_moment_μB": 0, "highest_filled_orbital": {"eV": -0.72, "percent_on_the_guest": 1}, "lowest_empty_orbital": {"eV": 1.36, "percent_on_the_guest": 26}}, "0": {"nearest_atoms_Å": {"P": [2.24, 2.47, 2.53, 2.53], "Ga": [2.46]}, "largest_move_of_a_host_atom_Å": 2.11, "the_cell's_moment_μB": 0, "highest_filled_orbital": {"eV": 0.61, "percent_on_the_guest": 3}, "lowest_empty_orbital": {"eV": 2.09, "percent_on_the_guest": 2}}}}, "HSE06": {"moments_and_shares": "Hirshfeld's and Voronoi's, in our DFT code", "by_charge": {"+2": {"nearest_atoms_Å": {"P": [2.39, 2.39, 2.41, 2.41], "Ga": [2.82, 2.83, 2.84, 2.85], "Al": [2.84, 2.84]}, "largest_move_of_a_host_atom_Å": 0.12, "the_cell's_moment_μB": 0, "highest_filled_orbital": {"eV": -0.75, "percent_on_the_guest": 1}, "lowest_empty_orbital": {"eV": 1.86, "percent_on_the_guest": 15}}, "0": {"nearest_atoms_Å": {"P": [2.25, 2.48, 2.55, 2.55], "Ga": [2.47]}, "largest_move_of_a_host_atom_Å": 2.09, "the_cell's_moment_μB": 0, "highest_filled_orbital": {"eV": 0.71, "percent_on_the_guest": 3}, "lowest_empty_orbital": {"eV": 2.52, "percent_on_the_guest": 2}}}}, "DD-RSH-CAM": {"moments_and_shares": "Hirshfeld's and Voronoi's, in our DFT code", "by_charge": {"+2": {"nearest_atoms_Å": {"P": [2.4, 2.4, 2.41, 2.41], "Ga": [2.82, 2.83, 2.84, 2.86], "Al": [2.84, 2.84]}, "largest_move_of_a_host_atom_Å": 0.12, "the_cell's_moment_μB": 0, "highest_filled_orbital": {"eV": -0.74, "percent_on_the_guest": 0}, "lowest_empty_orbital": {"eV": 2.06, "percent_on_the_guest": 14}}, "0": {"nearest_atoms_Å": {"P": [2.26, 2.49, 2.55, 2.55], "Ga": [2.48]}, "largest_move_of_a_host_atom_Å": 2.1, "the_cell's_moment_μB": 0, "highest_filled_orbital": {"eV": 0.78, "percent_on_the_guest": 3}, "lowest_empty_orbital": {"eV": 2.63, "percent_on_the_guest": 2}}}}}, "structure": {"host": {"relaxed_in": "r²SCAN", "relaxed_by": "our DFT code", "cell": {"a": 5.459}, "sites": [["Ga", "3c", 0, 0.5, 0.5], ["Al", "1a", 0, 0, 0], ["P", "4e", 0.25, 0.25, 0.25]], "starting_structure": "an ordered model of a disordered alloy, made by putting other elements into a structure from the Materials Project or the Crystallography Open Database and relaxing it with the learned potential PET-OMat"}, "defect_in_r²SCAN": {"supercell_vectors_Å": [[-5.459, -5.459, 5.459], [-5.459, 5.459, 5.459], [-5.459, 0.0, -10.919]], "the_16_nearest_atoms_from_the_guest_by_charge_Å": {"+2": [["P", 1.39, -1.39, 1.36], ["P", -1.4, 1.38, 1.36], ["P", 1.39, 1.38, -1.41], ["P", -1.39, -1.38, -1.41], ["Ga", 0.0, 0.0, 2.81], ["Ga", 0.0, -2.82, -0.03], ["Al", 2.83, 0.0, -0.02], ["Al", -2.83, 0.0, -0.03], ["Ga", 0.0, 2.83, -0.03], ["Ga", -0.01, 0.0, -2.85], ["P", 1.38, 1.38, 4.08], ["P", 1.38, 4.1, 1.36], ["P", -1.37, -1.38, 4.1], ["P", 4.11, 1.38, 1.36], ["P", -1.37, -4.12, 1.36], ["P", -1.39, 4.1, -1.41]], "0": [["P", 1.3, -1.26, -1.32], ["Ga", -1.38, 1.51, 1.36], ["P", -1.54, -1.18, 1.53], ["P", -1.54, 1.6, -1.21], ["P", 1.2, 1.6, 1.55], ["Ga", 2.57, -2.53, 0.17], ["Ga", -0.19, -2.53, -2.6], ["Al", 2.57, 0.24, -2.58], ["Ga", -0.18, -2.52, 2.91], ["Ga", -2.92, -2.52, 0.18], ["Al", 2.54, 0.24, 2.92], ["Al", -2.93, 0.23, -2.54], ["Ga", -0.18, 2.97, -2.55], ["Ga", 2.55, 2.97, 0.19], ["Al", -2.94, 0.2, 2.93], ["Ga", -0.09, 3.05, 3.04]]}}}, "notes": {"on all the methods": ["Charges from +2 to 0 were calculated, in a supercell of 48 atoms whose images lie 9.5 Å apart. There, at one mean-value k-point, away from Γ, VASP relaxed 92 defect structures with PBEsol, and then, with r²SCAN, the best at each charge that the defect held. A relaxation stops, often at its first step in the second functional, once it is predicted to gain under 4 meV more in the first or 8 meV in the second (16 after its first step), and that gain is counted. One that runs out of steps may have up to 50 meV left. The size correction (after Kumagai and Oba) uses a static permittivity of 10.9. Of the structures in PBEsol, 72 began from random places, at charges of +2, +1 and 0. An earlier best structure at each such charge was also relaxed further in PBEsol, towards a tolerance of 0.2 meV. Where PBEsol left other forms near the best there, the lowest few were relaxed in r²SCAN too. Last, two in PBEsol began from the best structure of a nearby charge. That stage, with its finds carried to nearby charges, lowered the first supercell's own state by 0.44 eV at 0. Since the first supercell's size can decide between close structures, one more of them, at a charge of +2, was relaxed in r²SCAN in a larger one too. No clearly lower state came of that.", "No run was made at a negative charge, since the search stops where PBEsol shows no level of the defect's own for more electrons, so such a state isn't ruled out.", "Only its likeliest places and some random ones were calculated, so a lower one may have been missed.", "A guest that takes a host atom's site, and leaves that atom between the others, can count as this defect too, but the search often misses such forms. The values aren't compared with those of the two as separate defects, which may cost less.", "At a charge of 0 it has in effect taken one Ga's site in the first supercell, so the atom without a site is the host's.", "Only the nearest neighbours are listed, so longer bonds may be left out.", "Every value leaves out spin–orbit coupling, which in r²SCAN narrows the host's gap by 0.02 eV (1%).", "The host was relaxed with its symmetry kept. On a coarser k-mesh that both codes took, VASP's gap with the supercell's PAW files differs from our DFT code's in HSE06 by +0.000 eV (+0.0%), and in DD-RSH-CAM by +0.007 eV (+0.3%).", "DD-RSH-CAM's share of exact exchange comes from the electronic permittivity in r²SCAN, and wasn't made self-consistent. Fitted to the screening in the random-phase approximation on r²SCAN's bands, its inverse range is 1.25 Å⁻¹.", "The search can still miss a lower structure. In 91 settled defects of a random sample, twelve further random starting structures at each charge that they held lowered the least energy at some Fermi level by over 0.1 eV in 11, in r²SCAN's first supercell. The median of those falls was 0.4 eV (17% of the gap), and the largest 1.9 eV. Counting unstable charges too, 27 of 424 states fell by over 0.1 eV. This record's search had one more round than was tested there, and how often that still misses a structure wasn't measured.", "At a charge of 0, the search's last stage replaced its earlier state, for a gain of under 0.5 eV. That earlier state could still be the lower in a larger supercell or a hybrid.", "To scale any error here, 0.1 eV is 4.4% of this crystal's gap in HSE06. The tests and other runs of ours that the methods' notes cite mostly used earlier builds of the programs."], "on r²SCAN": ["Aligned by the mean electrostatic potential, HSE06's valence-band top lies 0.26 eV below r²SCAN's, and its conduction-band bottom 0.14 eV above r²SCAN's, whose gap is 1.89 eV with the supercell's settings. Unless it is said below, a deep level stays put while those edges move, so its depth changes by that edge's shift.", "With r²SCAN, VASP also relaxed the states that are stable or nearly so in a larger supercell, of 96 atoms whose images lie 13.4 Å apart, and corrected them likewise. That changed their energies by −0.05 eV at +2, +0.03 eV at +1 and −0.06 eV at 0. The results include those changes, while the structures and the relaxation that follows a capture are the first cell's. Any other charge takes the change of the nearest one that was repeated. Counting from the valence-band top, the first cell alone gave (+2/+1) at 1.22 eV; (+1/0) at 1.34 eV.", "The level (+2/0) takes more than one electron at once, but there the charge +1 lies 0.03 eV higher, so near that a negative U isn't shown.", "At a charge of +2, it has 4 P at 2.40 Å, 4 Ga at 2.81 to 2.85 Å and 2 Al at 2.83 Å. At a charge of 0, it has 4 P at 2.24 to 2.53 Å and 1 Ga at 2.46 Å, and one Ga atom has moved 2.1 Å away from it.", "At a charge of 0 the defect can capture a hole from the valence-band top, which frees 1.24 eV. The atoms then rearrange, by 26.5 amu^½ Å in mass-weighted distance, and give 0.66 eV to phonons, so the emission peaks at 0.58 eV. An atom moves by 1.5 Å or more, even to the nearest copy of the final structure. Any error in HSE06's gap passes into these energies. So this capture's relaxation probably includes a step from one well to another, which one pair of parabolas doesn't describe, and no phonon energy, Huang–Rhys factor, barrier or width is given. This capture is at the level (+1/0), 1.24 eV above the valence-band top and 1.05 eV below the conduction-band bottom. That isn't among the levels above, since the state at a charge of +1 misses being stable by 0.03 eV where it comes nearest. In that state, with one unpaired electron, it has 4 P at 2.42 Å, 2 Al at 2.79 Å and 4 Ga at 2.81 to 2.84 Å. In our tests of an earlier version of this method in GaN, emission peaks were 0.15 to 0.9 eV too low, or 4 to 26% of its gap. The guest has a host atom's site at a charge of 0 but not at +1, so the zero-phonon line and any relaxation energy include that rearrangement, which a capture may not bring about.", "The chemical potentials rest on energies at 0 K in r²SCAN, by our DFT code, of the elements, the host and any competing phases, each relaxed within its symmetry and searched for lower magnetic states in small cells. Those phases were picked from lists of known and predicted crystals by earlier calculations and learned potentials' estimates, so one may have been missed. Unmeasured cells that seem to be only the host with a little of the guest weren't counted."], "on HSE06": ["Our DFT code then relaxed the perfect cell and three of the defect's structures in HSE06, on the same lattice. The perfect cell's atoms hardly moved. The valence-band top and the gap of 2.29 eV are HSE06's by our DFT code for the crystal's own cell, whose atoms were relaxed likewise, but on a k-mesh and with its symmetry kept. That hardly changed the gap.", "At each structure's end our DFT code searched for a lower electronic state, with the net spin free. The atoms were held in that search, so it can miss a state that is lower only once they have moved. For the states that count it found none more than 0.03 eV lower.", "With r²SCAN, VASP also relaxed the states that are stable or nearly so in a larger supercell, of 96 atoms whose images lie 13.4 Å apart, and corrected them likewise. That changed their energies by −0.05 eV at +2, +0.03 eV at +1 and −0.06 eV at 0. HSE06 wasn't run in that cell, and its energies at those charges are given the same changes. Any other charge takes the change of the nearest one that was repeated.", "As the Fermi level rises through the gap, the defect's charge goes from +2 to 0. (+2/0) lies 1.33 eV above the valence-band top and 0.96 eV below the conduction-band bottom. It takes more than one electron at once, but there the charge +1 lies 0.09 eV higher, so near that a negative U isn't shown. No negative state was found to be stable in the gap.", "Counting from the valence-band top, the study from r²SCAN's energies, in the same gap, has (+2/0) at 1.27 eV.", "At a charge of +2, it has 4 P at 2.40 Å, 4 Ga at 2.82 to 2.85 Å and 2 Al at 2.84 Å. At a charge of 0, it has 4 P at 2.25 to 2.55 Å and 1 Ga at 2.47 Å, and one Ga atom has moved 2.1 Å away from it.", "The defect's own relaxation in HSE06 gained 0.00 eV at +2, 0.00 eV at +1 and 0.01 eV at 0.", "The following capture's numbers are only for information, and aren't settled, since one of its two states isn't counted as stable. At a charge of 0 the defect can capture a hole from the valence-band top, which frees 1.24 eV. The atoms then rearrange, by 26.4 amu^½ Å in mass-weighted distance, and give 0.65 eV to phonons, so the emission peaks at 0.59 eV. An atom moves by 1.5 Å or more, even to the nearest copy of the final structure. Any error in HSE06's gap passes into these energies. So this capture's relaxation probably includes a step from one well to another, which one pair of parabolas doesn't describe, and no phonon energy, Huang–Rhys factor, barrier or width is given. This capture is at the level (+1/0), 1.24 eV above the valence-band top and 1.05 eV below the conduction-band bottom. That isn't among the levels above, since the state at a charge of +1 misses being stable by 0.09 eV where it comes nearest. In that state, with one unpaired electron, it has 4 P at 2.42 Å, 2 Al at 2.79 Å and 4 Ga at 2.81 to 2.84 Å. The guest has a host atom's site at a charge of 0 but not at +1, so the zero-phonon line and any relaxation energy include that rearrangement, which a capture may not bring about."], "on DD-RSH-CAM": ["Our DFT code then relaxed the perfect cell and three of the defect's structures in DD-RSH-CAM, on the same lattice. The perfect cell's atoms moved by up to 0.01 Å, which gained 0.01 eV, and the defect's structures were given the same moves beforehand. The valence-band top and the gap of 2.38 eV are DD-RSH-CAM's by our DFT code for the crystal's own cell, whose atoms were relaxed likewise, but on a k-mesh and with its symmetry kept. That widened the gap by 0.01 eV. DD-RSH-CAM's share of exact exchange falls from 100% at short range to 11% at long range, which is the inverse of the crystal's electronic permittivity, and is half way between at 0.4 Å.", "At each structure's end our DFT code searched for a lower electronic state, with the net spin free. The atoms were held in that search, so it can miss a state that is lower only once they have moved. For the states that count it found none more than 0.03 eV lower.", "With r²SCAN, VASP also relaxed the states that are stable or nearly so in a larger supercell, of 96 atoms whose images lie 13.4 Å apart, and corrected them likewise. That changed their energies by −0.05 eV at +2, +0.03 eV at +1 and −0.06 eV at 0. DD-RSH-CAM wasn't run in that cell, and its energies at those charges are given the same changes. Any other charge takes the change of the nearest one that was repeated.", "As the Fermi level rises through the gap, the defect's charge goes from +2 to 0. (+2/0) lies 1.45 eV above the valence-band top and 0.92 eV below the conduction-band bottom. It takes more than one electron at once, but there the charge +1 lies 0.07 eV higher, so near that a negative U isn't shown. No negative state was found to be stable in the gap.", "Counting from the valence-band top, the study from r²SCAN's energies, in HSE06's gap of 2.3 eV, has (+2/0) at 1.27 eV. That puts (+2/0) 1.02 eV below HSE06's conduction-band bottom.", "At a charge of +2, it has 4 P at 2.41 Å, 4 Ga at 2.82 to 2.86 Å and 2 Al at 2.84 Å. At a charge of 0, it has 4 P at 2.26 to 2.55 Å and 1 Ga at 2.48 Å, and one Ga atom has moved 2.1 Å away from it.", "The defect's own relaxation in DD-RSH-CAM gained 0.01 eV at +2, 0.01 eV at +1 and 0.02 eV at 0.", "The following capture's numbers are only for information, and aren't settled, since one of its two states isn't counted as stable. At a charge of 0 the defect can capture a hole from the valence-band top, which frees 1.38 eV. Its luminescence isn't settled, since a carrier has a wide orbital, which in so small a cell gains too much by exchange with itself, so these numbers are only for information. The atoms then rearrange, by 26.3 amu^½ Å in mass-weighted distance, and give 0.65 eV to phonons, so the emission peaks at 0.73 eV. An atom moves by 1.5 Å or more, even to the nearest copy of the final structure. Any error in DD-RSH-CAM's gap passes into these energies. So this capture's relaxation probably includes a step from one well to another, which one pair of parabolas doesn't describe, and no phonon energy, Huang–Rhys factor, barrier or width is given. This capture is at the level (+1/0), 1.38 eV above the valence-band top and 0.99 eV below the conduction-band bottom. That isn't among the levels above, since the state at a charge of +1 misses being stable by 0.07 eV where it comes nearest. In that state, with one unpaired electron, it has 4 P at 2.42 Å, 2 Al at 2.80 Å and 4 Ga at 2.82 to 2.84 Å. The guest has a host atom's site at a charge of 0 but not at +1, so the zero-phonon line and any relaxation energy include that rearrangement, which a capture may not bring about."]}, "run_times": ["HSE06 single point, with a search for lower states, in our DFT code, 2 runs (48 to 49 atoms): 96 to 289 s each on 8 vCPUs (AMD EPYC, Intel Xeon).", "HSE06 relaxation, with a search for lower states, in our DFT code, 5 runs (48 to 49 atoms): 35 to 321 s each on 8 vCPUs (AMD EPYC, Intel Xeon).", "HSE06 band edges of the host in our DFT code (8 atoms): 6 s on 16 vCPUs (AMD EPYC).", "HSE06 relaxation of the host's own cell in our DFT code (8 atoms): 9 s on 8 vCPUs (AMD EPYC).", "HSE06 band edges of the host in our DFT code (8 atoms): 7 s on 8 vCPUs (AMD EPYC).", "DD-RSH-CAM single point, with a search for lower states, in our DFT code, 2 runs (48 to 49 atoms): 88 to 333 s each on 8 vCPUs (AMD EPYC, Intel Xeon).", "DD-RSH-CAM relaxation, with a search for lower states, in our DFT code, 5 runs (48 to 49 atoms): 55 to 652 s each on 8 vCPUs (AMD EPYC, Intel Xeon).", "DD-RSH-CAM band edges of the host in our DFT code (8 atoms): 7 s on 16 vCPUs (AMD EPYC).", "DD-RSH-CAM relaxation of the host's own cell in our DFT code (8 atoms): 35 s on 8 vCPUs (Intel Xeon).", "DD-RSH-CAM band edges of the host in our DFT code (8 atoms): 15 s on 8 vCPUs (AMD EPYC).", "HSE06 single point of a reference in our DFT code (2 atoms): 15 s on 8 vCPUs (AMD EPYC).", "r²SCAN single point, with a search for lower states, in our DFT code, 3 runs (48 to 49 atoms): 23 to 35 s each on 8 vCPUs (AMD EPYC, Intel Xeon).", "r²SCAN single point of a reference in our DFT code (2 atoms): 3 s on 8 vCPUs (AMD EPYC).", "G₀W₀ of the host in our DFT code (8 atoms): 8 s on 16 vCPUs (AMD EPYC).", "G₀W₀ of a doped supercell in our DFT code, 2 runs (49 atoms): 129 to 151 s each on 16 vCPUs (Intel Xeon)."]}